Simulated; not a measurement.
{"formula": "Bi2NiSnO6", "space_group": "P2_1/c", "property": "electric field gradients and quadrupole couplings", "method": {"name": "r²SCAN+U (U = 2.4 eV on Ni)", "program": "our DFT code", "known_error": "In our tests on 74 crystals, none a known magnet or with a U, 83 quadrupole couplings lay typically 10% from the measured ones, but small ones can be far off, and in four salts with nearly degenerate d orbitals Fe's Mössbauer splittings were mostly 1.6 to 3 times too large."}, "notes": ["The gradients are for atoms at rest. Vzz is the tensor's principal value of largest size. A coupling is the size of eQVzz/h, for the isotope's tabulated quadrupole moment Q (Stone, IAEA, INDC(NDS)-0833, 2021, and for Bi arXiv:2503.19488). A site's number counts its element's sites in the structure's order. The gradients are calculated with harder PAW data than usual, which can change the gradients at elements other than Bi by about a tenth.", "Spin–orbit coupling is left out, which can move the gradients at and beside Bi and Sn. In our tests it moved some heavy elements' by next to nothing, and Bi's in Bi₂Se₃ by over half.", "The gradient at Ni is less sure than the known error says. In our repeats of gradients over 0.3 × 10²¹ V/m² that passed our other checks, our DFT code's and VASP's sizes differed by over a quarter at 17 of 48 sites of Ni and 12 of 44 of Ir, against 4% of all others.", "The gradients are those of the magnetic state, whose order, uneven filling of the orbitals or slight distortion can give a site a gradient or an asymmetry that the structure's symmetry forbids. Where it makes a site's atoms differ, the largest is given. An NQR line leaves out the hyperfine field of that order, which would split it.", "The remaining notes are on the crystal's structure and ground state.", "In our tests on oxides of divalent Mn or Ni, the gap in r²SCAN with a U was mostly too narrow, by up to 1.8 eV.", "With spin–orbit coupling a gap in r²SCAN+U is usually too narrow, so it needn't be nearer the real one than the gap without.", "r²SCAN+U can choose the wrong magnetic order, or give one to a crystal that really has none."], "values": {"sites": {"Bi": {"Vzz_1e21_V_per_m2": -12.6, "asymmetry": 0.65, "Vzz_axis": "at 36° to its shortest bond (to O)", "isotope": "209Bi", "quadrupole_coupling_size_MHz": 129, "highest_NQR_line_MHz": 20.7}, "Ni": {"Vzz_1e21_V_per_m2": -1.41, "asymmetry": 0.24, "isotope": "61Ni", "quadrupole_coupling_size_MHz": 5.54, "highest_NQR_line_MHz": 2.8}, "Sn": {"Vzz_1e21_V_per_m2": 1.88, "asymmetry": 0.78}, "O1": {"Vzz_1e21_V_per_m2": 4.6, "asymmetry": 0.63, "isotope": "17O", "quadrupole_coupling_size_MHz": 2.85, "highest_NQR_line_MHz": 0.8}, "O2": {"Vzz_1e21_V_per_m2": 4.97, "asymmetry": 0.53, "isotope": "17O", "quadrupole_coupling_size_MHz": 3.08, "highest_NQR_line_MHz": 0.88}, "O3": {"Vzz_1e21_V_per_m2": -5.24, "asymmetry": 0.44, "isotope": "17O", "quadrupole_coupling_size_MHz": 3.24, "highest_NQR_line_MHz": 0.94}}}, "structure": {"cell": {"a": 5.491, "b": 5.839, "c": 9.589, "beta": 124.41}, "sites": [["Bi", "4e", 0.2409, 0.0483, 0.7507], ["Ni", "2a", 0, 0, 0], ["Sn", "2d", 0.5, 0, 0.5], ["O", "4e", 0.1365, 0.1863, 0.4514], ["O", "4e", 0.2707, 0.6953, 0.4495], ["O", "4e", 0.3621, 0.0346, 0.25]], "relaxed_in": "r²SCAN+U (U = 2.4 eV on Ni)", "starting_structure": "a calculated one from the Alexandria database"}, "ground_state": {"method": "r²SCAN+U", "program": "our DFT code", "energy_above_hull_meV_per_atom": 61, "magnetic_order": "antiferromagnetic"}, "notes_on_the_results": {"notes": ["By Löwdin's projections, Bi's p orbital along the axis of Vzz holds 0.54 electrons, and the two across it 0.53 each on average. These counts move charge from anions to cations, so they compare only between sites with like neighbours, and to about 0.03 electron. In our tests an imbalance of under 0.2 electron followed the gradient poorly."]}, "run_times": {"this_property": ["Our DFT code, r²SCAN+U single point with electric field gradients (20 atoms, 150 k-points, spin-polarised, 800 eV cutoff): 2.0 min on 16 vCPUs (AMD EPYC).", "Our DFT code, r²SCAN+U single point (20 atoms, 150 k-points, spin-polarised): 91 s on 16 vCPUs (AMD EPYC).", "Together these used 56 vCPU-minutes."]}}